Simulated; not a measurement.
{"formula": "KPO3NH3", "space_group": "P2_1/c", "property": "electric field gradients and quadrupole couplings", "method": {"name": "r²SCAN", "program": "dft", "known_error": "In our tests on 74 crystals, 83 quadrupole couplings of various elements lay typically 10% from the measured ones, and within 25% four times in five, though small ones can be far off."}, "notes": ["The gradients are for atoms at rest. Vzz is the tensor's principal value of largest size. A coupling is the size of eQVzz/h, for the isotope's tabulated quadrupole moment Q (Stone, IAEA, INDC(NDS)-0833, 2021). A site's number counts its element's sites in the structure's order.", "Our tests had no ²H, and no ¹⁴N in a molecule. Where water or a CH₃, NH₃ or NH₄ group turns, a measured coupling is an average, and can be far smaller.", "The remaining notes are on the crystal's structure and ground state.", "The gap in r²SCAN is typically 20 to 30% too narrow, by our tests."], "caution": "Some of these results are doubtful; see the notes after them.", "structure": {"cell": {"a": 6.118, "b": 6.878, "c": 11.872, "beta": 120.42}, "sites": [["K", "4e", 0.0386, 0.0114, 0.2901], ["P", "4e", 0.34, 0.6588, 0.5889], ["O", "4e", 0.1406, 0.7041, 0.4491], ["O", "4e", 0.2698, 0.7155, 0.6896], ["O", "4e", 0.3908, 0.205, 0.8752], ["N", "4e", 0.3354, 0.103, 0.0901], ["H", "4e", 0.1613, 0.1514, 0.0755], ["H", "4e", 0.3566, 0.1525, 0.0133], ["H", "4e", 0.4798, 0.1638, 0.1763]], "relaxed_in": "r²SCAN", "starting_structure": "a calculated one from the Materials Project"}, "values": {"sites": {"K": {"Vzz_1e21_V_per_m2": -0.83, "asymmetry": 1.0, "isotope": "39K", "quadrupole_coupling_size_MHz": 1.21, "highest_NQR_line_MHz": 0.7}, "P": {"Vzz_1e21_V_per_m2": 7.49, "asymmetry": 0.02}, "O1": {"Vzz_1e21_V_per_m2": 7.67, "asymmetry": 0.15, "isotope": "17O", "quadrupole_coupling_size_MHz": 4.74, "highest_NQR_line_MHz": 1.42}, "O2": {"Vzz_1e21_V_per_m2": 7.59, "asymmetry": 0.21, "isotope": "17O", "quadrupole_coupling_size_MHz": 4.7, "highest_NQR_line_MHz": 1.4}, "O3": {"Vzz_1e21_V_per_m2": 7.64, "asymmetry": 0.11, "isotope": "17O", "quadrupole_coupling_size_MHz": 4.73, "highest_NQR_line_MHz": 1.42}, "N": {"Vzz_1e21_V_per_m2": -0.35, "asymmetry": 0.55, "Vzz_axis": "towards a neighbouring P", "isotope": "14N", "quadrupole_coupling_size_MHz": 0.172, "highest_NQR_line_MHz": 0.153}, "H1": {"Vzz_1e21_V_per_m2": 2.37, "asymmetry": 0.02, "isotope": "2H", "quadrupole_coupling_size_MHz": 0.164, "highest_NQR_line_MHz": 0.123}, "H2": {"Vzz_1e21_V_per_m2": 2.46, "asymmetry": 0.02, "isotope": "2H", "quadrupole_coupling_size_MHz": 0.17, "highest_NQR_line_MHz": 0.128}, "H3": {"Vzz_1e21_V_per_m2": 2.42, "asymmetry": 0.02, "isotope": "2H", "quadrupole_coupling_size_MHz": 0.167, "highest_NQR_line_MHz": 0.126}}}, "ground_state": {"method": "r²SCAN", "program": "dft", "energy_above_hull_meV_per_atom": 0, "magnetic_order": "none"}, "notes_on_the_results": {"notes": ["By Löwdin's projections, N's p orbital along the axis of Vzz holds 1.47 electrons, and the two across it 1.42 each on average. These counts move charge from anions to cations, so they compare only between sites with like neighbours, and to about 0.03 electron. In our tests an imbalance of under 0.2 electron followed the gradient poorly.", "Where the asymmetry is near 1, Vzz's sign and axis say little.", "The remaining notes are on the crystal's structure and ground state.", "Learned potentials relaxed some other structures of this formula and put them higher, and DFT didn't calculate them, so one may still be lower."]}, "run_times": {"this_property": ["r²SCAN single point with electric field gradients (36 atoms, 90 k-points): 12 s on 16 vCPUs (AMD EPYC).", "r²SCAN single point (36 atoms, 90 k-points): 15 s on 16 vCPUs (AMD EPYC).", "Together these used 7.2 vCPU-minutes."]}}